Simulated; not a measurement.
{"title": "H₂O breaking the Si–N back bond of (*N)₂Si(OH)₂, with a neighbouring group of the surface as the proton's relay, on amorphous Si₃N₄ with 4.3 NH₂ and 4.3 NH per nm² (after 1 H₂O), at site 1", "sort": "cleavage of a back bond", "process": "chemical etching, by neutral molecules or atoms in a vacuum, with no ions, light or solvent", "equation": "(*N)₂Si(OH)₂ + H₂O(g) → (*N)Si(OH)₃ + *NH", "notation": "A star marks an atom that is bound to the rest of the solid, a dot a dangling bond, and (g) one molecule or atom in the gas.", "surface": "amorphous Si₃N₄ with 4.3 NH₂ and 4.3 NH per nm². On the reacting Si atom, OH took the place of NH₂. The surface had already been through (*N)₃Si(OH) + H₂O(g) → (*N)₂Si(OH)₂ + *NH. Each earlier step gave the lowest such product that a search found, whatever its barrier. The values are those of this slab's site 1 alone, and a glass's other sites can differ widely, even with the same formula.", "molecules": ["H₂O, water"], "series": [{"series": "A molecule breaks one of a surface atom's bonds (the etchant: H₂O; the surface: amorphous Si₃N₄ with 4.3 NH₂ and 4.3 NH per nm²; the site: 1; the bond: to *N (a back bond); the atom's end groups: (OH)₂; the atom's bonds to the solid: 2; the earlier steps: 1 × H₂O)", "what_changes": "the proton's relay", "here": "a group of the surface"}, {"series": "A molecule breaks one of a surface atom's bonds (the etchant: H₂O; the proton's relay: a group of the surface; the atom's end groups: (OH)₂; the atom's bonds to the solid: 2; the earlier steps: 1 × H₂O; the kind of bond: one to the solid)", "what_changes": "the surface and its site, and where an atom has unlike bonds the one that breaks", "here": "amorphous Si₃N₄ with 4.3 NH₂ and 4.3 NH per nm²; site 1; (*N)₂Si(OH)₂; bond to *N (a back bond)"}, {"series": "A molecule breaks one of a surface atom's bonds (the etchant: H₂O; the proton's relay: a group of the surface; the surface: amorphous Si₃N₄ with 4.3 NH₂ and 4.3 NH per nm²; the site: 1; the atom's end groups at first: (OH); the kind of bond: one to the solid; the earlier steps' gas: H₂O)", "what_changes": "the number of earlier steps on that atom", "here": "1, (*N)₂Si(OH)₂, bond to *N (a back bond)"}], "method": {"slab": "The slab was cut from a glass that learned NEP potentials quenched from the melt, and that r²SCAN+rVV10 relaxed to zero stress. Its lower part is held, and the cut bonds there are capped with H. The learned PET-MAD-S 1.6 annealed both the glass and the slab's top, and r²SCAN+rVV10 then chose among several forms. For this record DFT relaxed all but the 39 held atoms of the slab's 107 (Si₃₁N₄₅H₂₉O₂), in a periodic cell of 10.73 by 10.87 Å at 87° (1.16 nm²) that is 25 Å high. The cell's sides and the held atoms' places were set beforehand, with our DFT code, another plane-wave PAW code.", "dft": "Plane-wave PAW DFT in VASP 6.6.1, with a cutoff of 500 eV, the Γ point alone, Gaussian smearing of 0.01 eV and a dipole correction. Each gas is one molecule in a box, at the same cutoff. The PAW datasets are VASP's H_GW, N_GW_new, O_GW_new and Si, whose projectors are applied in real space on slabs. Structures were converged on r²SCAN+rVV10's own forces, to 0.03 eV/Å unless a doubt says otherwise, by our optimiser, in which a learned potential only chooses the next point. Each energy is then a single point from a fresh start, with its total moment held at a whole number. Where a closed shell on a slab had orbitals that polarise easily, or a narrow gap, a start with opposed moments was tried too, and a triplet if that won, if the gap was narrow or, in r²SCAN+rVV10, if one atom had filled and empty levels close together. A molecule with a small gap was tried at other total moments. Other methods began from r²SCAN+rVV10's moments, and on a slab kept an open shell's total. The lowest state is given, and that search can miss a lower one. The values in HSE06-D3(BJ), rev-vdW-DF2 and RPBE are such single points on r²SCAN+rVV10's structures, and not those methods' own minima or saddles. RPBE has no dispersion term, so can put a state that dispersion binds, as it does a large adsorbed molecule, far too high. Short launches in RPBE start each run, seed its spins, and print the charges of r²SCAN+rVV10's orbitals, which they then hold still. Their energies and forces, of which VASP can warn, aren't used. HSE06's exact exchange is on VASP's coarser grid (PRECFOCK = Fast), which by an estimate puts about 1% of such cases off by 0.02 to 0.05 eV, or over 10% of a small value.", "search": "Paths were searched with the potential PET-MAD (PET-MAD-S 1.6, learned from r²SCAN without spin), with D3(BJ) added. From 6 choices of reacting atoms it relaxed 179 poses with the bonds half made, tried to climb from 30 of them to saddles, and drove the bonds from 16 other starts, and found 19 paths, repeats included. 6 of the lowest paths were then tried in DFT. The record gives one that runs downhill from the gas if there is one, and otherwise the lowest, preferring those without side reactions. Each saddle has a negative curvature in DFT, and was followed down on both sides. A lower path, or another reaction altogether, may exist. Any barrier between the gas and the path's start wasn't searched for in DFT. Beside those counts, a second search from 40 new starts, with another learned potential, offered DFT two further paths. The lowest product was also sought by a second search, from new starts. Paths were only sought at the bonds that have a relay nearby, but products at any of the site's like bonds. Adsorbed forms were then sought again, by 114 relaxations on PET-MAD, this time also keeping those in which a proton passes to a base. DFT relaxed none of the new forms.", "zero_point_terms": "They are harmonic, from the vibrations of 15 atoms at and around the reacting bonds, with all the others held. DFT's are from central differences of 0.03 Å, which soften the turning of an X–H, so that a free H₂'s or HF's reads up to about 200i cm⁻¹. "}, "known_errors": ["Where 17 saddles from the same search were set against experiments, mostly for small molecules on silicon and metals, r²SCAN+rVV10's energy from the gas was off by 0.38 eV on average (70% of their mean size), and too low in 16. Against seven measured activation energies of eliminations from silanes, halodisilanes and germanes in the gas, r²SCAN+rVV10 with zero-point terms was off by 0.18 eV on average (8%), and missed our mark on the changes between like reactions (0.28 eV off, or about 100% of their mean size). On those molecules ωB97M-V (7%) and CCSD(T) (5%) met our marks. The highest step of one atom's removal didn't predict the measured activation energies of eight whole etches of Si and SiO₂, and missed our mark. Three of those, all by halogens or their atoms, had a stage for which no path to a stable product was found, and the other five were off by 0.8 eV on average (about 80%). These checks, and any counts of repeated searches, are from calculations in our DFT code, another code. The quickest 26 of 28 steps that were searched afresh in both codes had the same sort of outcome, though in one a search found only a part of the path. Their r²SCAN+rVV10 barriers and other energies differed by a mean 0.018 eV (under 2%), and by at most 0.05 eV but for two reaction energies (0.13 and 0.28 eV), whose searches probably found different products. The other 2 weren't compared.", "In a random 44 steps with a whole barrier, a harder search from another seed moved that by a mean 0.04 eV (3%), and lowered no highest saddle by over 0.05 eV, but in two it found only a barrier 0.3 or 0.5 eV (5 or 48%) higher. Of eight with a partial or stray path, it lowered one by 1.05 eV (75% of those barriers' mean). Of 11 with no barrier, it gave a saddle in one. ", "Energies are electronic ones, extrapolated to no smearing, with no zero-point, thermal or entropy terms and no spin–orbit coupling. They hold for this slab and coverage, and the slab's size wasn't varied for this case.", "A lower adsorbed form may still lie nearby. ", "A surface that earlier steps prepared may not be in its lowest form. "], "doubts": ["This is one patch of 1.2 nm² of one glass, whose sites differ from each other and from other patches'. Its top has tetrahedra that share an edge, which may be unusually reactive."], "reacting_bonds": {"mechanism_searched": "The reacting Si atom gains OH, and the N atom from which it parts gains H. The proton goes by way of a neighbouring group of the surface, which takes it and gives up one of its own.", "site_and_mechanism": "by a relay", "bonds_to_form": ["Si71–O108", "N97–H109", "N66–H99"], "bonds_to_break": ["O108–H109", "N97–H99", "Si71–N66"]}, "outcome": "Three saddles were found on the path.", "values": [{"quantity": "barrier", "definition": "The energy of saddle 3 less that of the adsorbed complex. It's the path's largest rise from a minimum to a later saddle. The path itself starts 0.26 eV above the latter, and no barrier between those two was calculated. Each method takes its own largest such value, among the sound states that it calculated, so in RPBE it's from the adsorbed complex to saddle 2.", "eV": {"r²SCAN+rVV10": 1.41, "HSE06-D3(BJ)": 1.44, "rev-vdW-DF2": 1.4, "RPBE": 1.14}, "agreement": "The slab's 3 methods with dispersion span 0.04 eV, or 3% of r²SCAN+rVV10's value.", "zero_point_term_to_add_eV": {"r²SCAN+rVV10": -0.1}}, {"quantity": "saddle's energy from the gas", "definition": "The energy of saddle 3 less that of the reactants apart. It's negative where the saddle lies below the gas's level. Each method takes its own largest such value, among the sound states that it calculated, so in RPBE it's from the reactants apart to saddle 2.", "eV": {"r²SCAN+rVV10": 0.63, "HSE06-D3(BJ)": 0.74, "rev-vdW-DF2": 0.71, "RPBE": 0.95}, "agreement": "The slab's 3 methods with dispersion agree on the sign, and span 0.11 eV, or 17% of r²SCAN+rVV10's value. RPBE, without dispersion, has the same sign as r²SCAN+rVV10.", "zero_point_term_to_add_eV": {"r²SCAN+rVV10": 0.0}}, {"quantity": "reverse barrier", "definition": "The energy of saddle 3 less that of the path's end. It's the largest such rise on the way back from the path's end. Each method takes its own largest such value, among the sound states that it calculated, so in RPBE it's from the path's end to saddle 2.", "eV": {"r²SCAN+rVV10": 1.68, "HSE06-D3(BJ)": 1.69, "rev-vdW-DF2": 1.57, "RPBE": 1.6}, "agreement": "The slab's 3 methods with dispersion span 0.12 eV, or 7% of r²SCAN+rVV10's value.", "zero_point_term_to_add_eV": {"r²SCAN+rVV10": -0.11}}, {"quantity": "largest rise", "definition": "Each method's own largest rise from one state to a later one, between the reactants and the products, among the states that it calculated. In r²SCAN+rVV10 it's from the adsorbed complex to saddle 3.", "eV": {"r²SCAN+rVV10": 1.41, "HSE06-D3(BJ)": 1.44, "rev-vdW-DF2": 1.4, "RPBE": 1.14}, "agreement": "The slab's 3 methods with dispersion span 0.04 eV, or 3% of r²SCAN+rVV10's value.", "zero_point_term_to_add_eV": {"r²SCAN+rVV10": -0.1}}, {"quantity": "adsorption energy", "definition": "The energy of the adsorbed complex less that of the reactants apart. It's negative where the gas binds, before it reacts. Only places near the reacting sites were searched.", "eV": {"r²SCAN+rVV10": -0.77, "HSE06-D3(BJ)": -0.7, "rev-vdW-DF2": -0.69, "RPBE": -0.19}, "agreement": "The slab's 3 methods with dispersion agree on the sign, and span 0.08 eV, or 10% of r²SCAN+rVV10's value. RPBE, without dispersion, has the same sign as r²SCAN+rVV10.", "zero_point_term_to_add_eV": {"r²SCAN+rVV10": 0.1}}, {"quantity": "reaction energy", "definition": "The energy of the path's end less that of the reactants apart. It's negative where the step releases energy. The product is the minimum in which this path ends, and may not be the lowest.", "eV": {"r²SCAN+rVV10": -1.04, "HSE06-D3(BJ)": -0.94, "rev-vdW-DF2": -0.86, "RPBE": -0.65}, "agreement": "The slab's 3 methods with dispersion agree on the sign, and span 0.18 eV, or 17% of r²SCAN+rVV10's value. RPBE, without dispersion, has the same sign as r²SCAN+rVV10.", "zero_point_term_to_add_eV": {"r²SCAN+rVV10": 0.11}}, {"quantity": "reaction energy to the lowest product found", "definition": "The same equation's energy, to the lowest product of a separate search over sites and conformers, which a learned potential proposed and DFT relaxed. No path to that product was calculated. This case's series take this value. Its route or site: by a relay. In it N58 is bonded to H109, Si41 and Si61; N66 is bonded to H106, Si63 and Si51; Si71 is bonded to O108, O105, O103 and N70; H106 is bonded to N66; O108 is bonded to H110 and Si71; H109 is bonded to N58.", "eV": {"r²SCAN+rVV10": -1.45, "HSE06-D3(BJ)": -1.38, "rev-vdW-DF2": -1.32, "RPBE": -1.17}, "agreement": "The slab's 3 methods with dispersion agree on the sign, and span 0.13 eV, or 9% of r²SCAN+rVV10's value. RPBE, without dispersion, has the same sign as r²SCAN+rVV10."}], "rate_constants": {"about": "log₁₀ of rates in s⁻¹ over one saddle at one site, by harmonic transition-state theory. Each takes its method's energies, and r²SCAN+rVV10's quantum vibrations of the atoms that the zero-point terms cover, with those under 50 cm⁻¹ raised to that. The spread is that of the methods with dispersion. It isn't the whole error, since tunnelling, other paths, anharmonic motion and the other atoms' entropy are left out. None is given where a barrier is too low for the theory, or from a molecule that the method binds by under 3kT. They haven't been checked against measurements, and aren't rates of growth or etching.", "tables": [{"of": "From the gas over saddle 3. It's for a free site and an ideal gas at 1 Torr, and holds while adsorbed molecules mostly desorb again. None is given where they would mostly fill the site. In RPBE another of the path's rises is larger, so there the step can be slower than this.", "rates": [{"celsius": 25, "log10_per_second": {"r²SCAN+rVV10": null, "HSE06-D3(BJ)": -9.5, "rev-vdW-DF2": -9.0, "RPBE": -12.3}}, {"celsius": 250, "log10_per_second": {"r²SCAN+rVV10": -3.2, "HSE06-D3(BJ)": -4.2, "rev-vdW-DF2": -3.9, "RPBE": -5.8}, "spread_in_decades": 1.0}, {"celsius": 600, "log10_per_second": {"r²SCAN+rVV10": -0.7, "HSE06-D3(BJ)": -1.3, "rev-vdW-DF2": -1.1, "RPBE": -2.3}, "spread_in_decades": 0.6}]}, {"of": "From the adsorbed complex over saddle 3. The molecule can desorb instead, so this doesn't rank gases by how readily they react. In RPBE another of the path's rises is larger, so there the step can be slower than this.", "rates": [{"celsius": 25, "log10_per_second": {"r²SCAN+rVV10": -8.9, "HSE06-D3(BJ)": -9.5, "rev-vdW-DF2": -8.9, "RPBE": -3.6}, "spread_in_decades": 0.6}, {"celsius": 250, "log10_per_second": {"r²SCAN+rVV10": 0.8, "HSE06-D3(BJ)": 0.5, "rev-vdW-DF2": 0.8, "RPBE": null}, "spread_in_decades": 0.3}, {"celsius": 600, "log10_per_second": {"r²SCAN+rVV10": 6.0, "HSE06-D3(BJ)": 5.8, "rev-vdW-DF2": 6.1, "RPBE": null}, "spread_in_decades": 0.3}]}, {"of": "Backwards from the path's end over saddle 3. In RPBE another of the path's rises is larger, so there the step can be slower than this.", "rates": [{"celsius": 25, "log10_per_second": {"r²SCAN+rVV10": -13.8, "HSE06-D3(BJ)": -13.9, "rev-vdW-DF2": -11.9, "RPBE": -11.7}, "spread_in_decades": 2.0}, {"celsius": 250, "log10_per_second": {"r²SCAN+rVV10": -2.2, "HSE06-D3(BJ)": -2.3, "rev-vdW-DF2": -1.2, "RPBE": -1.0}, "spread_in_decades": 1.1}, {"celsius": 600, "log10_per_second": {"r²SCAN+rVV10": 3.9, "HSE06-D3(BJ)": 3.9, "rev-vdW-DF2": 4.6, "RPBE": 4.6}, "spread_in_decades": 0.7}]}]}, "notes": ["Where two minima follow each other on the path, the saddle between them wasn't located. They can differ in conformation or in bonding."], "states": {"about": "All of these are r²SCAN+rVV10's, unless a key names another method. An atom's number is its place in the cell, and a bonded neighbour is any atom within about 1.3 times the sum of the covalent radii, which at a saddle can be a mere contact. Energies count from the surface before the step, with any arriving gas far away. An imaginary wavenumber is from DFT's curvature along a direction that the optimiser's model gave, so its size is roughly a lower limit. Stiff vibrations are the harmonic ones above 1300 cm⁻¹, of the atoms around the reacting bonds alone. A slab's gap and edges are those of the whole thin slab at its k-points, surface states and underside included, so they aren't the material's own. Where a molecule has no bound empty level, its LUMO is a state of its box. The dipole is the whole cell's, and is positive where its positive end is on top. Bader's charges are from VASP's smooth valence density, in basins that critic2 found, and in tests lay up to 0.23 e from those of our DFT code (about 6% of Si's, and 10% of H's). ", "in_order": [{"state": "the surface before the step", "is": "a minimum", "lengths_Å": {"N66–H99": 2.82, "N97–H99": 1.01, "Si71–N66": 1.74}, "stiff_vibrations_per_cm": [1567, 3496, 3586, 3647, 3815], "bonded_neighbours_Å": {"N66": "Si71 1.74, Si51 1.75, Si63 1.77", "Si71": "O105 1.65, O103 1.66, N70 1.74, N66 1.74", "N97": "H98 1.01, H99 1.01, Si63 1.73", "H99": "N97 1.01"}, "bader_charges_e": {"N66": -2.3, "Si71": 3.15, "N97": -1.64, "H99": 0.44}, "gap_eV": {"r²SCAN+rVV10": 3.73, "HSE06-D3(BJ)": 4.32}, "band_edges_from_the_vacuum_eV": {"r²SCAN+rVV10": {"highest_filled": -4.54, "lowest_empty": -0.81}, "HSE06-D3(BJ)": {"highest_filled": -5.19, "lowest_empty": -0.87}}, "dipole_e_Å": 0.47}, {"state": "the arriving gas", "is": "a molecule of H₂O", "lengths_Å": {"O108–H109": 0.96}, "stiff_vibrations_per_cm": [1629, 3778, 3882], "bonded_neighbours_Å": {"O108": "H109 0.96, H110 0.96", "H109": "O108 0.96"}, "bader_charges_e": {"O108": -1.25, "H109": 0.62}, "homo_lumo_gap_eV": {"r²SCAN+rVV10": 7.19, "HSE06-D3(BJ)": 7.95}}, {"state": "the adsorbed complex", "is": "a minimum off the path, the lowest that was found with the gas whole, which may lie at another site", "energy_eV": -0.77, "lengths_Å": {"O108–H109": 0.99, "O108–H107": 1.62, "H109–N72": 1.82}, "stiff_vibrations_per_cm": [1566, 1673, 3012, 3219, 3510, 3539, 3603, 3815], "bonded_neighbours_Å": {"N72": "H90 1.01, Si69 1.77, Si59 1.78", "H107": "O105 1.00", "O108": "H110 0.98, H109 0.99", "H109": "O108 0.99"}, "bader_charges_e": {"N72": -1.93, "H107": 0.69, "O108": -1.33, "H109": 0.66, "sum over the atoms from the gas": -0.04}, "gap_eV": {"r²SCAN+rVV10": 3.91, "HSE06-D3(BJ)": 4.6}, "dipole_e_Å": 0.2}, {"state": "the path's start", "is": "a minimum", "energy_eV": -0.51, "lengths_Å": {"Si71–O108": 3.36, "N97–H109": 1.89, "N66–H99": 3.03, "O108–H109": 0.99, "N97–H99": 1.02, "Si71–N66": 1.77}}, {"state": "saddle 1", "is": "a saddle", "energy_eV": 0.2, "lengths_Å": {"Si71–O108": 1.96, "N97–H109": 1.22, "N66–H99": 3.24, "O108–H109": 1.25, "N97–H99": 1.02, "Si71–N66": 1.85}, "angles_deg": {"H109–O108–Si71": 118, "N66–Si71–O108": 89, "O108–H109–N97": 164, "H99–N97–H109": 110, "N97–H99–N66": 56, "Si71–N66–H99": 105}, "imaginary_wavenumber_per_cm": 354, "stiff_vibrations_per_cm": [1466, 1604, 1694, 3434, 3479, 3506, 3781, 3790], "bonded_neighbours_Å": {"N66": "Si63 1.75, Si51 1.76, Si71 1.85", "Si71": "O103 1.68, O105 1.69, O108 1.96, N70 1.84, N66 1.85", "N97": "H98 1.02, H99 1.02, H109 1.22, Si63 1.83", "H99": "N97 1.02", "O108": "H110 0.96, H109 1.25, Si71 1.96", "H109": "N97 1.22, O108 1.25"}, "bader_charges_e": {"N66": -2.28, "Si71": 3.16, "N97": -1.56, "H99": 0.45, "O108": -1.39, "H109": 0.59, "sum over the atoms from the gas": -0.15}, "gap_eV": {"r²SCAN+rVV10": 3.65, "HSE06-D3(BJ)": 4.32}, "dipole_e_Å": 0.37}, {"state": "intermediate 1", "is": "a minimum", "energy_eV": 0.18, "lengths_Å": {"Si71–O108": 1.87, "N97–H109": 1.09, "N66–H99": 3.26, "O108–H109": 1.46, "N97–H99": 1.02, "Si71–N66": 1.87}}, {"state": "intermediate 2", "is": "a minimum", "energy_eV": 0.46, "lengths_Å": {"Si71–O108": 1.7, "N97–H109": 1.03, "N66–H99": 2.95, "O108–H109": 2.06, "N97–H99": 1.02, "Si71–N66": 2.04}}, {"state": "saddle 2", "is": "a saddle", "energy_eV": 0.49, "lengths_Å": {"Si71–O108": 1.69, "N97–H109": 1.03, "N66–H99": 3.01, "O108–H109": 2.2, "N97–H99": 1.02, "Si71–N66": 2.35}, "angles_deg": {"H109–O108–Si71": 103, "N66–Si71–O108": 79, "O108–H109–N97": 141, "H99–N97–H109": 108, "N97–H99–N66": 64, "Si71–N66–H99": 96}, "stiff_vibrations_per_cm": [1600, 1625, 3336, 3457, 3508, 3722, 3749, 3864], "bonded_neighbours_Å": {"N66": "Si63 1.68, Si51 1.70, Si71 2.35", "Si71": "O103 1.67, O108 1.69, O105 1.71, N70 1.74, N66 2.35", "N97": "H99 1.02, H98 1.02, H109 1.03, Si63 1.92", "H99": "N97 1.02", "O108": "H110 0.97, Si71 1.69", "H109": "N97 1.03"}, "bader_charges_e": {"N66": -2.21, "Si71": 3.16, "N97": -1.44, "H99": 0.49, "O108": -1.45, "H109": 0.49, "sum over the atoms from the gas": -0.32}, "gap_eV": {"r²SCAN+rVV10": 3.36, "HSE06-D3(BJ)": 3.99}, "dipole_e_Å": 0.51}, {"state": "intermediate 3", "is": "a minimum", "energy_eV": 0.07, "lengths_Å": {"Si71–O108": 1.63, "N97–H109": 1.02, "N66–H99": 3.34, "O108–H109": 3.26, "N97–H99": 1.02, "Si71–N66": 3.21}}, {"state": "intermediate 4", "is": "a minimum", "energy_eV": 0.08, "lengths_Å": {"Si71–O108": 1.63, "N97–H109": 1.02, "N66–H99": 2.63, "O108–H109": 4.25, "N97–H99": 1.02, "Si71–N66": 3.25}}, {"state": "saddle 3", "is": "a saddle", "energy_eV": 0.63, "lengths_Å": {"Si71–O108": 1.63, "N97–H109": 1.01, "N66–H99": 1.45, "O108–H109": 3.53, "N97–H99": 1.25, "Si71–N66": 3.28}, "angles_deg": {"H109–O108–Si71": 112, "N66–Si71–O108": 71, "O108–H109–N97": 92, "H99–N97–H109": 117, "N97–H99–N66": 128, "Si71–N66–H99": 77}, "imaginary_wavenumber_per_cm": 1401, "stiff_vibrations_per_cm": [1443, 1532, 1840, 3460, 3556, 3560, 3832, 3833], "bonded_neighbours_Å": {"N66": "Si63 1.69, Si51 1.70", "Si71": "O108 1.63, O105 1.65, O103 1.65, N70 1.70", "N97": "H109 1.01, H98 1.02, H99 1.25, Si63 1.86", "H99": "N97 1.25, Si63 1.89", "O108": "H110 0.97, Si71 1.63", "H109": "N97 1.01"}, "bader_charges_e": {"N66": -2.12, "Si71": 3.2, "N97": -1.51, "H99": 0.51, "O108": -1.5, "H109": 0.45, "sum over the atoms from the gas": -0.39}, "gap_eV": {"r²SCAN+rVV10": 3.7, "HSE06-D3(BJ)": 4.31}, "dipole_e_Å": 0.39, "other_bonds_since_the_reactants": "Si63–H99 formed"}, {"state": "the path's end", "is": "a minimum", "energy_eV": -1.04, "lengths_Å": {"Si71–O108": 1.63, "N97–H109": 1.01, "N66–H99": 1.02, "O108–H109": 4.68, "N97–H99": 2.55, "Si71–N66": 3.38}, "stiff_vibrations_per_cm": [1578, 3438, 3490, 3529, 3575, 3830, 3831], "bonded_neighbours_Å": {"N66": "H99 1.02, Si63 1.73, Si51 1.74", "Si71": "O108 1.63, O105 1.64, O103 1.65, N70 1.70", "N97": "H109 1.01, H98 1.01, Si63 1.73", "H99": "N66 1.02", "O108": "H110 0.97, Si71 1.63", "H109": "N97 1.01"}, "bader_charges_e": {"N66": -2.01, "Si71": 3.19, "N97": -1.64, "H99": 0.48, "O108": -1.5, "H109": 0.43, "sum over the atoms from the gas": -0.41}, "gap_eV": {"r²SCAN+rVV10": 3.81, "HSE06-D3(BJ)": 4.45}, "dipole_e_Å": 0.31}]}, "structures": {"about": "Positions in Å of the reacting groups and the atoms that hold them, with the vacuum along +z. The minima and saddles are r²SCAN+rVV10's. The slab is periodic in its plane, so two bonded atoms may be printed a cell apart.", "the path's start": "Si51 3.67 2.44 11.60; Si63 1.44 4.17 12.41; N66 2.28 2.64 12.66; N70 2.68 -0.14 13.43; Si71 2.26 1.45 13.96; N97 1.36 4.85 14.03; H98 0.76 5.67 14.07; H99 2.28 5.16 14.34; O103 3.33 1.93 15.11; O105 0.76 1.33 14.67; O108 1.56 3.50 16.53; H109 1.32 3.96 15.70; H110 0.97 2.73 16.54", "saddle 1": "Si51 3.65 2.44 11.65; Si63 1.45 4.17 12.34; N66 2.28 2.68 12.74; N70 2.64 -0.10 13.41; Si71 2.16 1.51 14.17; N97 1.41 5.05 13.95; H98 0.61 5.67 14.02; H99 2.24 5.63 14.05; O103 3.56 1.55 15.10; O105 0.66 0.92 14.70; O108 1.59 3.01 15.29; H109 1.43 4.12 14.74; H110 0.86 2.68 15.81", "saddle 2": "Si51 3.64 2.44 11.63; Si63 1.46 4.07 12.24; N66 2.29 2.66 12.63; N70 2.66 -0.16 13.47; Si71 2.29 1.21 14.49; N97 1.44 4.86 14.00; H98 0.76 5.61 14.10; H99 2.37 5.22 14.21; O103 3.54 2.22 14.97; O105 2.14 0.39 15.98; O108 0.78 1.93 14.65; H109 1.24 4.09 14.64; H110 0.37 1.48 15.40", "saddle 3": "Si51 3.61 2.45 11.65; Si63 1.42 4.21 12.20; N66 2.22 2.76 12.57; N70 2.65 -0.34 13.54; Si71 2.21 0.51 14.95; N97 1.71 4.68 13.98; H98 2.36 5.45 14.12; H99 2.24 3.56 13.78; O103 3.40 1.61 15.30; O105 2.19 -0.45 16.29; O108 0.74 1.21 14.86; H109 0.96 4.72 14.66; H110 0.23 1.09 14.04", "the path's end": "Si51 3.68 2.45 11.61; Si63 1.41 4.29 12.38; N66 2.28 2.81 12.58; N70 2.65 -0.36 13.54; Si71 2.14 0.41 14.97; N97 1.28 4.88 14.01; H98 2.14 5.07 14.51; H99 2.43 2.64 13.58; O103 3.25 1.60 15.25; O105 2.17 -0.53 16.31; O108 0.64 1.04 14.87; H109 0.64 5.66 14.14; H110 0.15 0.98 14.03"}, "run_times": ["relaxations with the learned potential PET-MAD and D3(BJ), 2 runs (104 to 107 atoms): 159 to 449 s each on 8 vCPUs (AMD EPYC).", "r²SCAN+rVV10 relaxation in VASP, with the learned potential PET-MAD choosing the steps, 17 runs (104 to 110 atoms): 166 to 595 s each on 32 vCPUs (AMD EPYC, Intel Xeon).", "r²SCAN+rVV10 single point in VASP, after a rough start in RPBE, 26 runs (104 to 110 atoms): 160 to 278 s each on 32 vCPUs (AMD EPYC, Intel Xeon).", "search for the lowest product with the learned potential PET-MAD and D3(BJ), 3 runs (107 to 110 atoms): 524 to 1,192 s each on 16 vCPUs (AMD EPYC, Intel Xeon).", "r²SCAN+rVV10 relaxation of a molecule in VASP, with the learned potential PET-MAD choosing the steps (3 atoms): 79 s on 8 vCPUs (AMD EPYC).", "r²SCAN+rVV10 single point of a molecule in VASP, after a rough start in RPBE (3 atoms): 91 s on 8 vCPUs (AMD EPYC).", "search for the step's paths with the learned potential PET-MAD and D3(BJ) (110 atoms): 6,800 s on 16 vCPUs (Intel Xeon).", "starts for a second search with the learned potential PET-MAD and D3(BJ) (110 atoms): 385 s on 8 vCPUs (AMD EPYC).", "searches for saddles and their ends with a learned potential, and not DFT (110 atoms): 112 s on one shared H100.", "single points on a second search's paths with the learned potential PET-MAD and D3(BJ) (110 atoms): 213 s on 4 vCPUs (AMD EPYC).", "r²SCAN+rVV10 search for saddles and their ends in VASP, with the learned potential PET-MAD choosing the steps (110 atoms): 11,443 s on 32 vCPUs (AMD EPYC).", "first guesses at the step's saddles with the learned potential PET-MAD and D3(BJ) (110 atoms): 358 s on 16 vCPUs (Intel Xeon).", "relaxations with a learned potential, and not DFT (110 atoms): 61 s on one shared H100.", "checks of the proposed structures with the learned potential PET-MAD and D3(BJ) (110 atoms): 41 s on 8 vCPUs (AMD EPYC).", "rev-vdW-DF2 single point in VASP, after a rough start in RPBE, 7 runs (107 to 110 atoms): 123 to 180 s each on 16 vCPUs (AMD EPYC, Intel Xeon).", "RPBE single point in VASP, after a rough start in RPBE, 7 runs (107 to 110 atoms): 109 to 178 s each on 16 vCPUs (AMD EPYC, Intel Xeon).", "HSE06-D3(BJ) single point in VASP, after a rough start in RPBE, 7 runs (107 to 110 atoms): 181 to 319 s each on 32 vCPUs (AMD EPYC, Intel Xeon).", "rev-vdW-DF2 single point of a molecule in VASP, after a rough start in RPBE (3 atoms): 38 s on 8 vCPUs (Intel Xeon).", "RPBE single point of a molecule in VASP, after a rough start in RPBE (3 atoms): 19 s on 8 vCPUs (Intel Xeon).", "HSE06-D3(BJ) single point of a molecule in VASP, after a rough start in RPBE (3 atoms): 25 s on 8 vCPUs (Intel Xeon).", "r²SCAN+rVV10 force constants by finite differences in VASP, 6 runs (107 to 110 atoms): 3,318 to 5,833 s each on 32 vCPUs (AMD EPYC, Intel Xeon).", "r²SCAN+rVV10 force constants by finite differences in VASP (3 atoms): 425 s on 8 vCPUs (Intel Xeon).", "search for adsorbed complexes with the learned potential PET-MAD and D3(BJ) (110 atoms): 776 s on 16 vCPUs (Intel Xeon)."]}